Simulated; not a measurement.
{"formula": "Na2LiVBr6", "space_group": "R3", "property": "Bader charges", "method": {"name": "r²SCAN+U+rVV10 (U = 1 eV on V), with Bader's analysis of the density", "program": "our DFT code", "known_error": "In our tests on over 100 crystals, our DFT code's and VASP's mean charges of an element differed by 0.01 e in the median, and by about 0.3 e at most, in perchlorates, where our DFT code's match a calculation with all the electrons."}, "notes": ["A Bader charge is not an oxidation state: in a salt it's usually smaller, and in an alloy it also counts how the atoms share the space.", "Our own script averages the atoms' charges, and gives any maximum of the density on a bond between two like atoms of a non-metal or metalloid to those atoms.", "The remaining notes are on the crystal's structure and ground state.", "In our tests on five chlorides and bromides, the gap in r²SCAN with a U was up to 1.5 eV too narrow.", "r²SCAN+U+rVV10 can choose the wrong magnetic order, or give one to a crystal that really has none."], "caution": "The crystal's structure or ground state is in some doubt; see the notes after the results.", "structure": {"cell": {"a": 7.023, "c": 18.125}, "sites": [["Na", "3a", 0, 0, 0], ["Na", "3a", 0, 0, 0.491], ["Li", "3a", 0, 0, 0.2061], ["V", "3a", 0, 0, 0.6954], ["Br", "9b", 0.0118, 0.3925, 0.4406], ["Br", "9b", 0.058, 0.705, 0.278]], "relaxed_in": "r²SCAN+U+rVV10 (U = 1 eV on V)", "starting_structure": "a calculated one from the Alexandria database"}, "values": {"mean_charges_e": {"Na": 0.87, "Li": 0.92, "V": 1.66, "Br": -0.72}, "mean_basin_volumes_Å3": {"Na": 9.7, "Li": 4.0, "V": 10.4, "Br": 37.3}}, "ground_state": {"method": "r²SCAN+U+rVV10", "program": "our DFT code", "energy_above_hull_meV_per_atom": 41, "magnetic_order": "ferromagnetic"}, "notes_on_the_results": {"notes": ["The remaining notes are on the crystal's structure and ground state.", "Started from a learned potential's guess instead, DFT relaxes the crystal into another form, with space group R3 and 27.30 Å³ per atom, which is 11 meV per atom lower, and which the energy above the hull doesn't count.", "The spins lie 7.0 Å or more apart and hardly couple, so they would be paramagnetic at all but the lowest temperatures."]}, "run_times": {"this_property": ["Our DFT code, r²SCAN+U+rVV10 single point with Bader charges (10 atoms, 256 k-points, spin-polarised): 29 s on 16 vCPUs (Intel Xeon)."]}}